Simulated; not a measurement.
{"formula": "Ba3Ag4Au2", "space_group": "C2/m", "property": "surface energy and work function", "of": {"face": "(3 1 -3)", "termination": "Ba3Ag4Au2, with Ba3Ag4Au2 at 2.42 Å beneath it as cut"}, "method": {"name": "r²SCAN on a slab", "program": "dft", "known_error": "In our r²SCAN tests, work functions were 0.2 eV too low on average and up to 0.7 (37 faces of 16 crystals), and five elements' mean surface energies within 21% of measurement; compounds' are untested."}, "notes": ["The surface stress is rough: in our test on one face of a metal, it went from 0.8 to 1.9 N/m with the mesh and the thickness.", "The cut breaks 14.7 Ba–Ag (3.52 to 3.58 Å), 7.4 Ba–Au (3.51 to 3.57 Å), 3.7 Ag–Au (2.80 to 2.81 Å) and 1.8 Ag–Ag (2.77 to 2.79 Å) bonds per nm², for the two new faces together.", "The slab is bare and stoichiometric. A learned potential (PET-OMat) chose its cut and starting positions, from which r²SCAN relaxed it. A reconstruction may have been missed, and no other thickness was tried.", "The values leave out spin–orbit coupling."], "structure": {"cell": {"a": 12.045, "b": 4.83, "c": 9.442, "beta": 106.98}, "sites": [["Ba", "2a", 0, 0, 0], ["Ba", "4i", 0.3303, 0, 0.3374], ["Ag", "4i", 0.051, 0, 0.3863], ["Ag", "4i", 0.2767, 0, 0.9439], ["Au", "4i", 0.3911, 0, 0.7242]], "relaxed_in": "r²SCAN", "starting_structure": "a calculated one from the Alexandria database", "slab": {"atoms": 45, "thickness_A": 12.1, "surface_cell": {"a": 9.42, "b": 12.03, "gamma": 106.8}}}, "values": {"surface_energy_J_per_m2": 0.67, "work_function_eV": 2.94, "tensile_surface_stress_averaged_over_directions_N_per_m": 0.4, "outer_atoms_move_out_from_slab_middle_A": {"Ba": -0.2, "Ag": {"least": -0.03, "greatest": 0.07}, "Au": -0.14}}, "ground_state": {"method": "r²SCAN", "program": "dft", "energy_above_hull_meV_per_atom": 0, "magnetic_order": "none"}, "notes_on_the_results": {"notes": ["Relaxing forms new Ag–Ag bonds of 3.00 Å in place of severed ones."]}, "run_times": {"this_property": ["The learned potential PET-OMat, first guess at the structure, which DFT may not use (9 atoms): 6 s on 4 vCPUs (AMD EPYC).", "The learned potential PET-OMat, screening and relaxations of candidate slabs, 3 runs (at most 112 atoms): from 47 s (1 face) to 4.9 min (17 faces) on 16 vCPUs (AMD EPYC), summing to 6.6 min.", "r²SCAN relaxation in a fixed cell, 3 runs (cell with vacuum, 4 steps): from 21 s (18 atoms, 64 k-points) to 1.9 min (45 atoms, 12 k-points) on 16 vCPUs (Intel Xeon), summing to 3.3 min.", "r²SCAN single point, 6 runs: from 32 s (9 atoms, 1,152 k-points) to 2.0 min (9 atoms, 810 k-points) on 16 vCPUs (Intel Xeon), summing to 8.0 min.", "Together these used 4.8 vCPU-hours.", "These runs were for 3 cuts of its faces together."]}}